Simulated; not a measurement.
{"formula": "V3CP", "space_group": "Cmcm", "property": "electron–phonon coupling and superconductivity", "method": {"name": "Harmonic phonons and their coupling to the electrons by linear response in r²SCAN, without spin–orbit coupling, and then the isotropic Eliashberg equations, with an assumed μ* of 0.13, the conventional value (arXiv:cond-mat/9604124), which we take at the phonons' root mean square energy", "program": "dft", "known_error": "In our tests on 39 superconductors it gave 0.3 to 5.5 times the measured transition temperature, and typically 1.3 times, on 20 its λ was typically 1.5 times the value inferred from experiment, and a few metals that hardly superconduct, or don't, got transitions of up to 12 K."}, "notes": ["The mesh of phonons stands for a supercell 12 Å wide. The electrons' smearing of 0.4 eV, with which the phonons were calculated, can hide a weak charge-density wave. For the sums over the Fermi surface, the phonons and their coupling were interpolated onto a much denser mesh.", "Spin fluctuations are left out, and if they are strong here they would lower the transition, or remove it.", "In our test, V and two compounds of Ni got three to five times their measured transitions, and other crystals that are rich in V, Cr or Ni may too.", "Our own script gets the gap at 0 K, which is Δ and not 2Δ, from the isotropic transition by Mitrović's fit, the coherence length from that gap, and the penetration depth from λ and the plasma energy, as means over directions for a crystal without defects."], "caution": "Some of these results are doubtful; see the notes after them.", "structure": {"cell": {"a": 3.108, "b": 9.623, "c": 7.479}, "sites": [["V", "4c", 0, 0.0641, 0.25], ["V", "8f", 0, 0.3648, 0.0551], ["C", "4a", 0, 0, 0], ["P", "4c", 0, 0.746, 0.25]], "relaxed_in": "r²SCAN", "starting_structure": "a calculated one from the Materials Project"}, "values": {"electron_phonon_coupling_lambda": 0.67, "lambda_by_the_element_that_moves": {"V": 0.51, "C": 0.06, "P": 0.1}, "three_lowest_branches_share_of_lambda_percent": 19, "most_strongly_coupled_share_of_the_zone_that_gives_half_of_lambda_percent": 43, "superconducting_temperature_K": 7.0, "superconducting_temperature_at_other_mu_star_K": {"0.10": 9.7, "0.16": 4.8}, "superconducting_temperature_anisotropic_K": 8.3, "superconducting_temperature_by_mcmillans_formula_K": 7.7, "superconducting_temperature_by_allen_and_dynes_formula_K": 7.9, "superconducting_gap_meV": 1.1, "gap_spread_percent": 59, "london_penetration_depth_nm": 69, "coherence_length_nm": 32, "sommerfeld_coefficient_with_phonon_enhancement_mJ_per_K2_per_mol_of_formula_units": 15, "states_of_both_spins_at_fermi_level_per_eV_per_atom": 0.77, "plasma_energy_eV": 3.7, "root_mean_square_fermi_speed_1e6_m_per_s": 0.27, "coupling_weighted_logarithmic_mean_phonon_energy_meV": 28, "coupling_weighted_root_mean_square_phonon_energy_meV": 36, "lambda_times_mean_square_phonon_energy_meV2": 850, "phonon_energy_below_which_half_of_lambda_lies_meV": 28, "highest_phonon_energy_meV": 93}, "ground_state": {"method": "r²SCAN", "program": "dft", "energy_above_hull_meV_per_atom": 11, "magnetic_order": "none"}, "notes_on_the_results": {"notes": ["The density of states is averaged over much less than 0.1 eV, and a mean over that range differs from it.", "The anisotropic transition temperature is from equations that let the gap vary over the Fermi surface, and follow the density of states away from the Fermi level. At a quarter of that temperature, the middle 90% of the states at the Fermi level have gaps of 0.85 to 1.57 meV, a spread of 59% of their mean.", "With an eighth of the points on the mesh for the Fermi surface, λ comes out within 1%, and the transition within 0.1 K. The full mesh's density of states is within 3% of the converged one. The phonons' own mesh wasn't refined. At q = (0, 0, 0.5), q = (0, 1, 0.5) and q = (0.5, 0.5, 0) in the reciprocal axes of the cell that is given, where a distortion would double the primitive cell, the phonons are merely interpolated, so an instability there could be missed."]}, "run_times": {"this_property": ["r²SCAN single point, 2 runs (10 atoms): 9 s (96 k-points) and 23 s (800 k-points) on 4 vCPUs (Intel Xeon 6975P-C).", "r²SCAN relaxation (10 atoms, 400 k-points, 2 steps): 27 s on 4 vCPUs (Intel Xeon Platinum 8259CL).", "r²SCAN DFPT electron–phonon coupling with its ground state, Boltzmann resistivity and Eliashberg equations (10 atoms, 324 k-points, 12-point q-mesh, 6,144-point fine k- and q-mesh): 3.9 h on 60 vCPUs (Intel Xeon).", "Together these used 237 vCPU-hours."]}}